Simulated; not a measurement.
{"formula": "C11H6O3", "space_group": "C2/c", "property": "orbital make-up of the electronic states", "method": {"name": "r²SCAN+rVV10, with Löwdin's projections of the states", "program": "our DFT code", "known_error": "In our tests on 61 crystals, our DFT code and VASP agreed within 0.05 eV on a centre and 1 point on a share nine times in ten, but another choice of orbitals often changes a share by 10 to 60% of itself, and typically moves a centre by 0.1 eV, or by 0.3 for an early metal's d and 0.7 for a metal's p."}, "notes": ["Our DFT code projects the states on free atoms' orbitals, made orthogonal by Löwdin's method, and our own script averages over energy, so counts and shares are approximate.", "A shell's centre is the mean energy of the middle 80% of its filled states, over all its element's atoms, and its marks are the means around their 10% and 90% points. Its count includes its share of the bonds, so a formally empty shell has one too.", "What a shell has below the lowest energy that is counted, as in the 2s bands of N, O and F, is left out, so its count can be short.", "Energies are from the valence-band top, and states are counted down to −12 eV. A shell may have gaps between its marks, so its centre is a mean and needn't be a level. Weight in a distant band can pull a mark far out, and the centre too.", "The shares of the highest filled and the lowest empty state are means over any states that are degenerate with them. Those within 0.3 eV can differ, since a flatter band nearby can outweigh that state.", "The rest of the states lies in shells that aren't named, such as most elements' outer s, or in no orbital, as between the atoms.", "The remaining notes are on the crystal's structure and ground state.", "In a crystal of molecules, the gap in r²SCAN+rVV10 was typically 35 to 45% narrower than by G₀W₀ in our tests."], "structure": {"cell": {"a": 11.031, "b": 8.026, "c": 18.704, "beta": 105.98}, "sites": [["C", "8f", 0.0337, 0.1421, 0.1158], ["C", "8f", 0.0377, 0.3322, 0.8706], ["C", "8f", 0.0607, 0.2314, 0.0576], ["C", "8f", 0.0627, 0.3178, 0.9468], ["C", "8f", 0.1018, 0.1877, 0.1848], ["C", "8f", 0.1067, 0.4533, 0.8453], ["C", "8f", 0.1486, 0.3581, 0.0693], ["C", "8f", 0.1512, 0.4166, 0.9974], ["C", "8f", 0.1945, 0.445, 0.3943], ["C", "8f", 0.2181, 0.4622, 0.4708], ["C", "8f", 0.2172, 0.4046, 0.1423], ["H", "8f", 0.0365, 0.0453, 0.3916], ["H", "8f", 0.031, 0.2536, 0.6671], ["H", "8f", 0.0934, 0.469, 0.7861], ["H", "8f", 0.0974, 0.128, 0.2359], ["H", "8f", 0.2136, 0.1155, 0.4911], ["H", "8f", 0.2443, 0.3508, 0.3719], ["O", "8f", 0.0069, 0.205, 0.9841], ["O", "8f", 0.1886, 0.3108, 0.1986], ["O", "8f", 0.2036, 0.0132, 0.3389]], "relaxed_in": "r²SCAN+rVV10", "starting_structure": "a measured one from the Crystallography Open Database"}, "values": {"filled_shells": {"C 2p": {"electrons_per_atom": 2.6, "centre_eV": -5.2, "lower_mark_eV": -9.7, "upper_mark_eV": -1.1}, "H 1s": {"electrons_per_atom": 0.7, "centre_eV": -6.1, "lower_mark_eV": -9.5, "upper_mark_eV": -3.5}, "O 2p": {"electrons_per_atom": 4.2, "centre_eV": -4.85, "lower_mark_eV": -8.8, "upper_mark_eV": -1.5}}, "shares_within_0.3_eV_of_the_valence_band_top_percent": {"C 2p": 83, "O 2p": 16, "the rest": 1}, "shares_within_0.3_eV_of_the_conduction_band_bottom_percent": {"C 2p": 83, "O 2p": 13, "the rest": 4}, "shares_of_the_highest_filled_state_percent": {"C 2p": 83, "O 2p": 16, "the rest": 1}, "shares_of_the_lowest_empty_state_percent": {"C 2p": 85, "O 2p": 11, "the rest": 4}}, "ground_state": {"method": "r²SCAN+rVV10", "program": "our DFT code", "energy_above_hull_meV_per_atom": 274, "magnetic_order": "none"}, "run_times": {"this_property": ["Our DFT code, r²SCAN+rVV10 single point with density of states (80 atoms, 4×4×4 k-mesh, 9×9×9 k-mesh for the density of states): 3.2 min on 16 vCPUs (AMD EPYC)."]}}